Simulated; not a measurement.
{"formula": "SrLaCu", "space_group": "Pmma", "property": "Bader charges", "method": {"name": "r²SCAN, with Bader's analysis of the density", "program": "our DFT code", "known_error": "In our tests on over 100 crystals, our DFT code's and VASP's mean charges of an element differed by 0.01 e in the median, and by about 0.3 e at most, in perchlorates, where our DFT code's match a calculation with all the electrons."}, "notes": ["A Bader charge is not an oxidation state: in a salt it's usually smaller, and in an alloy it also counts how the atoms share the space.", "Our own script averages the atoms' charges, and gives any maximum of the density on a bond between two like atoms of a non-metal or metalloid to those atoms.", "Electrons between the atoms, as in an electride, count as an atom's unless the density has a maximum there."], "values": {"mean_charges_e": {"Sr": 0.65, "La": 0.61, "Cu": -1.26}, "mean_basin_volumes_Å3": {"Sr": 41.2, "La": 39.4, "Cu": 26.5}}, "structure": {"cell": {"a": 4.449, "b": 3.936, "c": 12.225}, "sites": [["Sr", "2e", 0.25, 0, 0.142], ["La", "2f", 0.25, 0.5, 0.6247], ["Cu", "2e", 0.25, 0, 0.4383]], "relaxed_in": "r²SCAN", "starting_structure": "a calculated one from the Alexandria database"}, "ground_state": {"method": "r²SCAN", "program": "our DFT code", "energy_above_hull_meV_per_atom": 76, "magnetic_order": "none"}, "run_times": {"this_property": ["Our DFT code, r²SCAN single point with Bader charges (6 atoms, 420 k-points): 63 s on 4 vCPUs (Intel Xeon)."]}}